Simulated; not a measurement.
{"formula": "Li3CaCuN2", "space_group": "Imma", "property": "refractive index and optical absorption", "method": {"name": "r²SCAN by independent particles, moved to HSE06's gap, without excitons, local fields, phonons or spin–orbit coupling", "program": "dft", "known_error": "In our tests on 54 crystals with direct gaps over 1.2 eV, it missed the refractive index measured below the gap by 3% on average, while Abbe numbers were about a quarter too high, and absorption near the edge was often only half the measured."}, "notes": ["The onsets share the error of HSE06's gap. In our tests on 80 compounds of Cu or Ag, HSE06 missed the measured gap by 0.35 eV on average, and was usually too narrow.", "Coordinates of k are in the reciprocal axes of the conventional cell."], "caution": "Some of these results are doubtful; see the notes after them.", "structure": {"cell": {"a": 3.623, "b": 3.79, "c": 25.942}, "sites": [["Li", "4e", 0, 0.25, 0.0222], ["Li", "4e", 0, 0.25, 0.228], ["Li", "4e", 0, 0.25, 0.692], ["Ca", "4e", 0, 0.25, 0.1259], ["Cu", "4e", 0, 0.25, 0.5575], ["N", "4e", 0, 0.25, 0.3095], ["N", "4e", 0, 0.25, 0.9392]], "relaxed_in": "r²SCAN", "starting_structure": "a calculated one, made by putting other elements into a structure from the Materials Project or the Crystallography Open Database and relaxing it with the learned potential PET-OMat"}, "values": {"refractive_index_at_long_wavelengths": 2.58, "electronic_permittivity": 6.68, "refractive_index_at_589_nm": 2.52, "refractive_index_at_589_nm_by_polarisation": {"along a": 2.56, "along b": 2.57, "along c": 2.56}, "birefringence_at_long_wavelengths": 0.709, "birefringence_at_589_nm": 0.01, "abbe_number": null, "onset_of_direct_absorption_at_1_per_μm_eV": 1.33, "onset_above_band_gap_eV": 0.19, "onset_of_direct_absorption_at_10_per_μm_eV": 1.49, "direct_absorption_at_589_nm_per_μm": 9.0, "efficiency_of_an_ideal_solar_cell_0.5_μm_thick_by_direct_absorption_percent": 26.4}, "ground_state": {"method": "r²SCAN", "program": "dft", "energy_above_hull_meV_per_atom": 28, "magnetic_order": "none"}, "notes_on_the_results": {"notes": ["Every transition is moved up by 0.88 eV, which makes the least direct gap 1.33 eV, as in HSE06. The band gap in HSE06 is 1.13 eV, and without phonons nothing is absorbed between the two.", "The transition across r²SCAN's least direct gap, at a point near k = (0.5, 0.48, 0.11), is weak: its Kane energy 2|p|²/m is 0.11 eV, as a mean over polarisations (0.34 along a, 0.00 along b and 0.00 along c). That is summed over the 2 transitions within about 0.03 eV of the lowest. The first transition at that point whose mean Kane energy is 1 eV or more lies 0.18 eV higher.", "Some polarisation reaches 1 per μm at 1.33 eV, and at 2.28 eV all of them do, a spread of 0.96 eV. By axis, it is first reached at 1.33 eV along a, 1.73 eV along b and 2.28 eV along c.", "Up to 8 eV, the mean ε₂, smoothed by 0.1 eV, has peaks of 4.5 at 1.6 eV, 4.2 at 2.6 eV and 7.8 at 4.7 eV.", "Light of 589 nm lies above the direct gap, so the index there is the real part of a complex one, which we haven't tested and which can change fast with the wavelength. The mean index rises by 0.3180 from 656 to 486 nm, for an Abbe number of 4.8, which doesn't count, since the crystal absorbs at or near those wavelengths.", "Sunlight (AM1.5G) offers 43.2 mA/cm² above the band gap of 1.13 eV, of which a film 500 nm thick on a mirror, with no reflection at its front, absorbs 34.4 by direct transitions. With only the radiative loss of a perfect absorber with that gap, a film's efficiency would be 26.4%. That is as uncertain as the absorption near the edge.", "The shift exceeds the gap that it corrects, so the strength of the absorption near the edge is uncertain.", "The remaining notes are on the crystal's structure and ground state.", "In r²SCAN, a gap as narrow as this crystal's is often half the real one, or less."]}, "run_times": {"this_property": ["HSE06 single point with band energies (14 atoms, 128 k-points, bands at 5 k-points): 36 s on 16 vCPUs (Intel Xeon).", "r²SCAN single point with independent-particle optics (14 atoms, 200 k-points, 98 bands, k·p interpolation between the k-points): 34 s on 4 vCPUs (AMD EPYC).", "r²SCAN single point with independent-particle optics (14 atoms, 200 k-points, 1 k-point for the optics, 27 empty bands): 13 s on 4 vCPUs (AMD EPYC).", "Together these used 13 vCPU-minutes."]}}